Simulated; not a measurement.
{"formula": "LiCu(SO4)(OH)", "space_group": "P2_1/m", "property": "orbital make-up of the electronic states", "method": {"name": "r²SCAN+U (U = 3 eV on Cu), with Löwdin's projections of the states", "program": "our DFT code", "known_error": "In our tests on eleven compounds of Cr to Ni, VASP's U, which acts on other orbitals than our DFT code's, gave the d states 1 to 9 points more of the valence edge, in one made the lowest empty state another band's, and moved the d states' centre up by up to 0.4 eV and the anion's p down by up to 0.6 in the five where those were compared, while another choice of orbitals often changes a share by 10 to 60% of itself."}, "notes": ["Our DFT code projects the states on free atoms' orbitals, made orthogonal by Löwdin's method, and our own script averages over energy, so counts and shares are approximate.", "A shell's centre is the mean energy of the middle 80% of its filled states, over all its element's atoms, and its marks are the means around their 10% and 90% points. Its count includes its share of the bonds, so a formally empty shell has one too.", "What a shell has below the lowest energy that is counted, as in the 2s bands of N, O and F, is left out, so its count can be short.", "Energies are from the valence-band top, and states are counted down to −12 eV. A shell may have gaps between its marks, so its centre is a mean and needn't be a level. Weight in a distant band can pull a mark far out, and the centre too.", "The U lowers the filled states of the shell that it acts on and raises the empty ones, so these figures depend on its size.", "The shares of the highest filled and the lowest empty state are means over any states that are degenerate with them. Those within 0.3 eV can differ, since a flatter band nearby can outweigh that state.", "The rest of the states lies in shells that aren't named, such as most elements' outer s, or in no orbital, as between the atoms. Most metals' empty p shells aren't projected on, so their neighbours' counts and shares take in part of that weight.", "The remaining notes are on the crystal's structure and ground state.", "In our tests on ten oxides and oxychlorides of divalent Cu, the gap in r²SCAN with a U missed measured ones by 0.4 eV on average, and was from 1.0 too narrow to 0.4 too wide.", "r²SCAN+U can choose the wrong magnetic order, or give one to a crystal that really has none."], "caution": "The crystal's structure or ground state is in some doubt; see the notes after the results.", "structure": {"cell": {"a": 4.593, "b": 5.723, "c": 7.642, "beta": 95.89}, "sites": [["Li", "2e", 0.2173, 0.25, 0.3403], ["Cu", "2a", 0, 0, 0], ["H", "2e", 0.6896, 0.25, 0.1633], ["S", "2e", 0.4285, 0.25, 0.7451], ["O", "2e", 0.2269, 0.25, 0.586], ["O", "2e", 0.2532, 0.25, 0.9054], ["O", "2e", 0.8952, 0.25, 0.1463], ["O", "4f", 0.3897, 0.5375, 0.238]], "relaxed_in": "r²SCAN+U (U = 3 eV on Cu)", "starting_structure": "a calculated one from the Alexandria database"}, "values": {"filled_shells": {"Cu 3d": {"electrons_per_atom": 9.2, "centre_eV": -3.2, "lower_mark_eV": -5.6, "upper_mark_eV": -1.3}, "H 1s": {"electrons_per_atom": 0.3, "centre_eV": -6.37, "lower_mark_eV": -8.0, "upper_mark_eV": -3.4}, "S 3p": {"electrons_per_atom": 1.2, "centre_eV": -6.4, "lower_mark_eV": -7.7, "upper_mark_eV": -3.5}, "O 2p": {"electrons_per_atom": 5.0, "centre_eV": -3.32, "lower_mark_eV": -7.2, "upper_mark_eV": -0.7}}, "shares_within_0.3_eV_of_the_valence_band_top_percent": {"O 2p": 78, "Cu 3d": 20, "the rest": 2}, "shares_within_0.3_eV_of_the_conduction_band_bottom_percent": {"Cu 3d": 70, "O 2p": 23, "the rest": 7}, "shares_of_the_highest_filled_state_percent": {"O 2p": 81, "Cu 3d": 18, "the rest": 1}, "shares_of_the_lowest_empty_state_percent": {"Cu 3d": 74, "O 2p": 16, "S 3p": 1, "the rest": 10}, "other_spins_edge_below_the_valence_band_top_eV": 0.04, "other_spins_edge_above_the_conduction_band_bottom_eV": 3.03, "top_and_bottom_have_opposite_spins": true}, "ground_state": {"method": "r²SCAN+U", "program": "our DFT code", "energy_above_hull_meV_per_atom": 9, "magnetic_order": "ferromagnetic", "kind_of_order_is_decided_in_this_method": false}, "notes_on_the_results": {"notes": ["The remaining notes are on the crystal's structure and ground state.", "The magnetic order is undecided, since the lowest states are too close to rank with confidence.", "The electrons with a U may settle in several states, and this is the lowest that a search found in this cell."]}, "run_times": {"this_property": ["Our DFT code, r²SCAN+U single point with density of states (18 atoms, 120 k-points, 960-point k-mesh for the density of states, spin-polarised): 98 s on 16 vCPUs (Intel Xeon)."]}}